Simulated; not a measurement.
{"formula": "RuRh2IrGa4", "space_group": "R-3m", "property": "relaxed structure and formation energy", "method": {"name": "r²SCAN", "program": "dft", "known_error": "On alloys and other crystals with few anions or none in our tests, it missed measured formation enthalpies by 0.05 eV per atom and volumes by 1.5% on average. Its competing phases and elements may have used any of our builds. Put on one zero, their energies agreed within 0.13 meV per atom in nine of ten, but about one magnetic run in fifty ended in another state."}, "notes": ["A learned potential took the relaxation's first steps, and DFT finished it. No distortion of lower symmetry was looked for, except any that an order of spins or orbitals brings, so the crystal may be unstable against one.", "The values with spin–orbit coupling rest on a further run, with no atom moved. All the others leave it out.", "The hull is built from a list of measured and predicted phases of these elements, in the same method. Most of those were relaxed by a learned potential and then loosely by DFT, which in a few left the potential's cell as it was.", "In our tests the cohesive energies of 22 transition metals missed by 0.4 eV per atom on average, and a compound carries its elements' errors in proportion.", "The states at the Fermi level are averaged over about 0.1 eV.", "A label such as Ga1 counts that element's sites, in the structure's order.", "The formation energy is relative to hcp Ru, fcc Rh, fcc Ir and α-Ga.", "Our list of phases has no other structure of this formula, so none was compared."], "values": {"formation_energy_eV_per_atom": -0.603, "energy_above_hull_meV_per_atom": 3, "cohesive_energy_eV_per_atom": 5.06, "band_gap_eV": 0.0, "states_at_fermi_level_per_eV_per_atom": 0.18, "unenhanced_sommerfeld_coefficient_mJ_per_K2_per_mol_of_atoms": 0.43, "density_g_per_cm3": 11.92, "volume_Å3_per_atom": 13.54, "magnetic_order": "none", "formation_energy_with_spin_orbit_eV_per_atom": -0.594, "band_gap_with_spin_orbit_eV": 0.0, "states_at_fermi_level_with_spin_orbit_per_eV_per_atom": 0.18, "dimensions_of_bonding": 3, "is_polar": false, "nearest_neighbours_Å": {"Rh–Ga": 2.58, "Ru–Ga": 2.58, "Ir–Ga": 2.61}, "neighbours": {"Ru": "8 Ga (2 at 2.58 and 6 at 2.59 Å) and 6 Rh at 3.02 Å", "Rh": "8 Ga at 2.58 to 2.62 Å, 3 Ir at 2.99 Å and 3 Ru at 3.02 Å", "Ir": "8 Ga (6 at 2.61 and 2 at 2.63 Å) and 6 Rh at 2.99 Å", "Ga1": "1 Ru at 2.58 Å, 4 Rh (3 at 2.58 and 1 at 2.61 Å), 3 Ir at 2.61 Å and 6 Ga (3 at 3.00 and 3 at 3.03 Å)", "Ga2": "3 Ru at 2.59 Å, 4 Rh (1 at 2.60 and 3 at 2.62 Å), 1 Ir at 2.63 Å and 6 Ga (3 at 2.98 and 3 at 3.00 Å)"}, "lowest_mixture_of_other_formulas": [{"formula": "RuRh3Ga4", "space_group": "P4/mmm", "share_of_atoms": 0.667, "formation_energy_eV_per_atom": -0.673, "structure_is_from": "Alexandria"}, {"formula": "RuIr3Ga4", "space_group": "I4/mmm", "share_of_atoms": 0.333, "formation_energy_eV_per_atom": -0.472, "structure_is_by_analogy": true}], "energy_above_that_mixture_meV_per_atom": 3}, "structure": {"cell": {"a": 4.246, "c": 20.821}, "sites": [["Ru", "3a", 0, 0, 0], ["Rh", "6c", 0, 0, 0.2489], ["Ir", "3b", 0, 0, 0.5], ["Ga", "6c", 0, 0, 0.1237], ["Ga", "6c", 0, 0, 0.3738]], "relaxed_in": "r²SCAN", "before_relaxation": {"source": "a calculated one from the Alexandria database", "space_group": "R-3m", "cell": {"a": 4.298, "c": 21.021}, "sites": [["Ru", "3a", 0, 0, 0], ["Rh", "6c", 0, 0, 0.2489], ["Ir", "3b", 0, 0, 0.5], ["Ga", "6c", 0, 0, 0.1239], ["Ga", "6c", 0, 0, 0.3739]]}}, "notes_on_the_results": {"notes": ["The relaxed crystal is itself among the listed phases, one from Alexandria.", "No lower state came from starting with parallel or opposed spins."]}, "run_times": {"relaxation_and_ground_state": ["The learned potential PET-MAD, first guess at the structure, which DFT may not use (8 atoms): 10 s on 4 vCPUs (AMD EPYC).", "r²SCAN single point, 8 runs: from 7 s (8 atoms, 338 k-points, light settings) to 19 s (16 atoms, 169 k-points, spin-polarised, light settings) on 4 vCPUs (AMD EPYC), summing to 90 s.", "r²SCAN single point, 2 runs (16 atoms, 196 k-points, spin-polarised, light settings): 16 to 19 s each on 16 vCPUs (AMD EPYC).", "r²SCAN relaxation (8 atoms, 392 k-points, 4 steps): 13 s on 4 vCPUs (AMD EPYC).", "r²SCAN relaxation (8 atoms, 864 k-points, 4 steps): 12 s on 16 vCPUs (AMD EPYC).", "r²SCAN single point with band energies (8 atoms, 500 k-points, bands at 213 k-points): 11 s on 16 vCPUs (AMD EPYC).", "r²SCAN single point with density of states (8 atoms, 196 k-points, 1,568-point k-mesh for the density of states): 15 s on 4 vCPUs (AMD EPYC).", "r²SCAN+SOC single point with density of states (8 atoms, 196 k-points, 1,568-point k-mesh for the density of states): 18 s on 16 vCPUs (AMD EPYC).", "Together these used 29 vCPU-minutes."]}}